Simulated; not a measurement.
{"formula": "LaZnSbO", "space_group": "P4/nmm", "property": "point defect", "of": {"defect": "Sb on O's site"}, "method": {"name": "HSE06 supercell at one k-point, with the atoms held where r²SCAN left them after a search in PBEsol, and corrected for its size", "program": "VASP 6.6.1, with our DFT code for the band gap and the permittivities, and pydefect 0.10.1 for the correction"}, "notes": ["Charges from +1 to −1 were calculated, in a supercell of 48 atoms whose images lie 9.5 Å apart. There, at one mean-value k-point, away from Γ, VASP relaxed eight defect structures with PBEsol, and then, with r²SCAN, the best at each charge that the defect held. A relaxation stops, often at its first step in the second functional, once it is predicted to gain under 4 meV more in the first or 8 meV in the second, and that gain is counted. One that runs out of steps may have up to 50 meV left. The size correction (after Kumagai and Oba) uses a static permittivity of 24 to 26 by axis, from our DFT code's perturbation theory with r²SCAN. That functional gives this crystal a direct gap of only 0.20 eV, so the permittivity is a rough one, from a coarse k-mesh that avoids the points of high symmetry.", "Only the nearest neighbours are listed, so longer bonds may be left out.", "The remaining notes are on the crystal's structure and ground state.", "With spin–orbit coupling a gap in r²SCAN is usually too narrow, so it needn't be nearer the real one than the gap without."], "caution": "The crystal's structure or ground state is in some doubt; see the notes after the results.", "structure": {"origin_choice": 2, "cell": {"a": 4.228, "c": 9.602}, "sites": [["La", "2c", 0.25, 0.25, 0.3796], ["Zn", "2a", 0.75, 0.25, 0], ["Sb", "2c", 0.25, 0.25, 0.8226], ["O", "2b", 0.75, 0.25, 0.5]], "relaxed_in": "r²SCAN", "starting_structure": "a calculated one from the Materials Project"}, "values": {"host_band_gap_eV": 0.58, "stable_charges": [1, -1], "further_charges_may_be_stable": true, "transition_levels": [{"charges": "+1/-1", "above_valence_band_eV": 0.41, "below_conduction_band_eV": 0.17}]}, "ground_state": {"method": "r²SCAN", "program": "our DFT code", "energy_above_hull_meV_per_atom": 0, "magnetic_order": "none"}, "notes_on_the_results": {"notes": ["VASP then ran HSE06 on three of the defect's structures and on the perfect cell, with the atoms held. Those are the states that were stable in r²SCAN or might become so, and the hybrid hasn't tested any other charge. The valence-band top is the perfect cell's highest level, moved by r²SCAN's step from its k-point to the true top, and the gap of 0.6 eV is HSE06's by our DFT code. Spin–orbit coupling is left out, and may narrow that gap by up to a few tenths of an eV.", "As the Fermi level rises through the gap, the defect's charge goes from +1 to −1. (+1/−1) lies 0.41 eV above the valence-band top and 0.17 eV below the conduction-band bottom. It takes more than one electron at once, but there the charge 0 lies 0.06 eV higher, so near that a negative U isn't shown.", "Counting from the valence-band top, the study from r²SCAN's energies, in the same gap, has (+1/−1) at 0.33 eV.", "At a charge of −1, it has 4 La at 2.90 to 3.01 Å, 4 O at 3.10 to 3.49 Å and 1 Sb at 3.25 Å, where O had 4 La at 2.41 Å and 4 O at 2.99 Å, and lies 0.5 Å off the site, and 2 La atoms have moved 0.6 to 0.8 Å away from the defect's site. At a charge of +1, it has 1 Sb at 2.84 Å, 4 La at 2.95 to 3.14 Å and 3 O at 3.08 to 3.45 Å, where O had 4 La at 2.41 Å and 3 O at 2.99 Å, and lies 0.9 Å off the site, and 3 La atoms have moved 0.7 to 0.8 Å away from the defect's site.", "The remaining notes are on the crystal's structure and ground state.", "In r²SCAN, a gap as narrow as this crystal's is often half the real one, or less."], "on_the_method": {"known_error": "This sort of defect wasn't checked systematically, but donors' levels deeper than 0.1 eV were 0.3 eV from measured ones on average, and anion vacancies' 0.5 eV."}}, "run_times": {"this_property": ["Our DFT code, r²SCAN single point (8 atoms, 64 k-points): 8 s on 4 vCPUs (Intel Xeon).", "Our DFT code, HSE06 single point (8 atoms, 147 k-points): 2.0 min on 16 vCPUs (Intel Xeon).", "Our DFT code, HSE06 single point with band energies, 5 runs (8 atoms, 147 k-points): from 2.5 min (bands at 5 k-points) to 4.9 min (bands at 9 k-points) on 16 vCPUs (Intel Xeon), summing to 19 min.", "Our DFT code, r²SCAN single point with band energies (8 atoms, 147 k-points, bands at 4 k-points): 11 s on 4 vCPUs (Intel Xeon).", "Our DFT code, r²SCAN DFPT permittivity and Born charges with their ground state (8 atoms, 75 k-points): 5.6 min on 4 vCPUs (Intel Xeon).", "Our DFT code, r²SCAN DFPT Γ-point phonons with their ground state (8 atoms, 75 k-points): 6.2 min on 16 vCPUs (Intel Xeon).", "pydefect, finite-size charge corrections, 9 runs: 2 to 3 s each on 4 vCPUs (AMD EPYC), summing to 19 s.", "Its runs, timed or not, include those on the perfect crystal, and the semilocal search for the defect's structures."]}}